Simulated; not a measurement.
{"formula": "Sr2ZnMoO6", "space_group": "Fm-3m", "property": "Seebeck coefficient against doping and temperature", "of": {"carriers": "holes"}, "method": {"name": "Boltzmann equation at a constant relaxation time, on r²SCAN's bands with spin–orbit coupling", "program": "The DFT code and BoltzTraP2 26.3.1", "known_error": "In our only tests with gaps over 1 eV in r²SCAN, on three oxides and TiCoSb, whose gaps reach 2.2 eV, it fell short of all 14 measured coefficients, typically by a third."}, "notes": ["BoltzTraP2 interpolated the bands from 183 k-points that symmetry leaves distinct, and misses further points near the edges by about 2 meV.", "Each mass is that of one parabolic band with as many holes and the same conductivity or Seebeck coefficient.", "While one sign of carrier conducts, the coefficient depends on how the relaxation time changes with energy, and not on its length. The second set of values has scattering in proportion to the density of states, which in doped crystals missed measurements by more, nearly always falling short, and sometimes had the wrong sign.", "Doping only moves the Fermi level in the static crystal's bands, which is crude at 10²¹ per cm³. Phonon drag and polarons are left out, and whether the crystal can be so doped or so heated isn't calculated.", "The remaining notes are on the crystal's structure and ground state.", "A real form can lie above another if it is made at high pressure or temperature. DFT can also misrank two forms, as r²SCAN puts rutile above anatase, and hcp Co above bcc.", "The gap in r²SCAN is typically 20 to 30% too narrow, by our tests."], "caution": "Some of these results are doubtful; see the notes after them.", "values": {"net_doping_per_cm3": [1e+18, 1e+19, 1e+20, 1e+21], "seebeck_coefficient_microvolt_per_K": {"300 K": [732, 534, 336, 142], "600 K": [792, 593, 395, 197], "900 K": [823, 625, 427, 228]}, "seebeck_coefficient_with_scattering_by_density_of_states_microvolt_per_K": {"300 K": [676, 479, 291, 134], "600 K": [774, 576, 378, 186], "900 K": [805, 606, 408, 209]}, "conductivity_over_relaxation_time_1e18_per_ohm_m_s": {"300 K": [0.032, 0.32, 3.2, 31], "600 K": [0.03, 0.3, 3.0, 30], "900 K": [0.028, 0.28, 2.8, 27]}, "fermi_level_below_the_valence_band_top_eV": {"300 K": [-0.15, -0.09, -0.03, 0.05], "600 K": [-0.35, -0.23, -0.11, 0.02], "900 K": [-0.57, -0.39, -0.21, -0.02]}, "conductivity_mass_in_electron_masses": {"300 K": [0.89, 0.89, 0.89, 0.9], "600 K": [0.93, 0.93, 0.93, 0.95], "900 K": [1.0, 1.0, 1.0, 1.0]}, "seebeck_mass_in_electron_masses": {"300 K": [6.3, 6.3, 6.3, 5.7], "600 K": [5.0, 5.0, 5.0, 4.7], "900 K": [4.3, 4.3, 4.3, 4.1]}, "highest_power_factor_over_relaxation_time_1e10_W_per_m_K2_s": {"300 K": 65, "600 K": 120, "900 K": 140}, "doping_at_that_power_factor_per_cm3": {"300 K": 7e+20, "600 K": 1e+21, "900 K": 1e+21}, "seebeck_coefficient_at_that_power_factor_microvolt_per_K": {"300 K": 167, "600 K": 197, "900 K": 228}, "gap_of_these_bands_eV": 2.35}, "structure": {"cell": {"a": 7.927}, "sites": [["Sr", "8c", 0.25, 0.25, 0.25], ["Zn", "4a", 0, 0, 0], ["Mo", "4b", 0.5, 0.5, 0.5], ["O", "24e", 0.2594, 0, 0]], "relaxed_in": "r²SCAN", "starting_structure": "a calculated one from the Materials Project"}, "ground_state": {"method": "r²SCAN", "program": "dft", "energy_above_hull_meV_per_atom": 13, "magnetic_order": "none"}, "notes_on_the_results": {"notes": ["The bands have a gap of 2.35 eV, against a gap of 2.38 eV without spin–orbit coupling.", "Within 0.3 eV of their top, the valence bands have maxima at L (4 valleys), at L (4 valleys, 0.05 eV lower), at Γ (one valley, shared by 2 bands, 0.28 eV lower) and at Γ (one valley, 0.29 eV lower). Valleys with a barrier of under 15 meV between them count as one.", "The highest power factor is sought among the dopings of 10¹⁷ to 10²¹ per cm³ that give the coefficient the carriers' own sign, and leave the Fermi level within 0.5 eV of the gap. At 600 and 900 K it is still rising at one of those limits.", "The remaining notes are on the crystal's structure and ground state.", "Another structure of this formula, a measured one (COD 1563082) in space group I4/m, lies 11 meV per atom below the crystal."]}, "run_times": {"this_property": ["r²SCAN+SOC single point with band energies (10 atoms, 4×4×4 k-mesh, bands at 20 k-points): 16 s on 4 vCPUs (Intel Xeon).", "r²SCAN+SOC single point with band energies, 2 runs (10 atoms, 4×4×4 k-mesh): 13 s (bands at 98 k-points) and 17 s (bands at 105 k-points) on 16 vCPUs (Intel Xeon).", "BoltzTraP2, band interpolation and Boltzmann transport (10 atoms, 9 bands, 183 irreducible k-points): 6 s on 4 vCPUs (AMD EPYC).", "BoltzTraP2, band interpolation and search for valleys (10 atoms, 9 bands, 183 irreducible k-points): 3 s on 4 vCPUs (AMD EPYC).", "Together these used 9.7 vCPU-minutes."]}}